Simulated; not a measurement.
{"formula": "V2MoRh", "space_group": "P4/mmm", "property": "magnetic ground state among collinear orders", "method": {"name": "r²SCAN", "program": "dft", "known_error": "On metals of V to Ni other than oxides and halides in our tests, it told rightly whether a magnet has a net moment or is an antiferromagnet in 82 of 96, made strong magnets' net moments 14% too large on average, and gave moments to 13 of 22 that have no magnetic order. Its competing phases and elements may have used any of our builds. Put on one zero, their energies agreed within 0.13 meV per atom in nine of ten, but about one magnetic run in fifty ended in another state."}, "notes": ["The moments are spins alone, and a site's is that within a sphere whose radius is about 0.4 of its atom's shortest bond.", "The polarisation is averaged over about 0.1 eV.", "Moments that are too large can reverse the polarisation's sign, as they do in iron.", "In our tests r²SCAN made most magnetic metals' net moments too large, a few by over half. A weak moment can be several times too large, and even a large one may not be real."], "caution": "Some of these results are doubtful; see the notes after them.", "values": {"magnetic_order": "ferrimagnetic", "kind_of_order_is_decided_in_this_method": false, "net_moment_μB_per_formula_unit": 0.78, "magnetisation_T": 0.16, "site_moments_μB": {"V": 0.41, "Mo": -0.23, "Rh": 0.17}, "spin_polarisation_at_fermi_level_percent": 41, "list_of_orders": [{"order": "Mo opposed to V (spins opposed in all of the Mo–V pairs at 2.60 Å) (0.1 μB on Rh)", "energy_meV_per_magnetic_atom": 0}, {"order": "no moments", "energy_meV_per_magnetic_atom": 2.4}]}, "structure": {"cell": {"a": 3.039, "c": 6.046}, "sites": [["V", "2g", 0, 0, 0.2419], ["Mo", "1c", 0.5, 0.5, 0], ["Rh", "1d", 0.5, 0.5, 0.5]], "relaxed_in": "r²SCAN", "starting_structure": "a calculated one from the Alexandria database"}, "ground_state": {"method": "r²SCAN", "program": "dft", "energy_above_hull_meV_per_atom": 46}, "notes_on_the_results": {"notes": ["By their coarse meshes of k-points, the list's energies can be several meV off.", "The magnetic order is undecided, since the lowest states are too close to rank with confidence. One of them has no moments, and the values are for another. Spins are opposed in all of the Mo–V pairs at 2.60 Å and in none of the V–V pairs at 2.92 Å. DFT often gives a metal weak moments that the real one lacks, so this one's may not be real.", "This is the lowest state found from 14 collinear starts. The list's distances and energies, per V or Mo atom, are from rougher runs with fewer k-points, on the structure relaxed from parallel spins. The order that ends lowest has all of Mo–V at 2.60 Å and all of Mo–Rh at 3.02 Å opposed. Some spins of a parallel start turned over by themselves, so there is no relaxed parallel state to compare with."]}}